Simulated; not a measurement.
{"formula": "Ta3N5", "space_group": "Cmcm", "property": "a dopant's or impurity's charge states, levels and formation energy", "of": {"defect": "interstitial F"}, "series": ["Guests between the atoms in Ta3N5 (Cmcm)", "F between the atoms in different crystals"], "results": {"r²SCAN": {"method": {"name": "r²SCAN supercell at one k-point, searched from several starting structures in PBEsol, with more supplied afterwards, corrected for its size, and set against HSE06's band edges, with the energies of the states that are stable or nearly so from a larger supercell of 160 atoms", "program": "VASP 6.6.1 for the supercells and the alignment of the band edges, and our DFT code for the host's permittivities, gap in HSE06 and competing phases, with our own scripts for the search, the relaxations and the size correction", "known_error": "As it's run here, against 10 measured levels of interstitials (all in Si or Ge), this method was 0.08 eV off on average, or 7% of the gap (18% at worst), where guessing mid-gap is 27% off. Any that it didn't find in the gap (2) count as at its edge. That passed our mark. The tests of the method as it's run here weren't blind: the calculation, and our rules for which values count, were refined after results on those cases had been seen, though nothing was fitted to them. Formation energies were checked only for 8 interstitial 3d metals in Si, and were 0.43 eV (16%) from measured ones on average, and mostly too low.", "formation_energies": "They are VASP's, all lowered by 0.04 eV, which is our DFT code's difference from it on single points at a charge of +1, each with its own elements. That is because VASP's PAW files here are lighter. At a charge of +5 the shifted energy still lies about 0.21 eV above our DFT code's."}, "values": {"host_band_gap_in_HSE06_eV": 2.27, "stable_charges": [5, 4, 3, 1, -1], "further_charges_may_be_stable": true, "transition_levels": [{"charges": "+5/+4", "above_valence_band_eV": 0.68, "below_conduction_band_eV": 1.59}, {"charges": "+4/+3", "above_valence_band_eV": 0.69, "below_conduction_band_eV": 1.58}, {"charges": "+3/+1", "above_valence_band_eV": 0.77, "below_conduction_band_eV": 1.5}, {"charges": "+1/-1", "above_valence_band_eV": 1.34, "below_conduction_band_eV": 0.93}], "formation_energy_with_fermi_level_at_valence_band_top_eV": {"+5": -2.58, "+4": -1.9, "+3": -1.21, "+2": -0.32, "+1": 0.33, "-1": 3.02}, "formation_energy_with_fermi_level_in_mid_gap_eV": 1.46, "growth_for_these_energies": {"chemical_potentials_from_elements_at_0_K_eV": {"F": -3.83}, "in_equilibrium_with": ["solid TaN from the Materials Project", "solid TaF₅ from the Materials Project"]}, "unpaired_electrons": {"+5": 0, "+4": 1, "+3": 0, "+1": 0, "-1": 0}}, "bader_charges": {"method": "Bader's partition of r²SCAN's density in our DFT code, on VASP's structures and spins, in units of e. They are usually much smaller than formal charges.", "by_the_cell's_charge": {"+5": {"guest": -0.79, "nearest_neighbours": [{"element": "Ta", "count": 3, "mean_charge": 2.76, "in_the_perfect_crystal": 2.71}, {"element": "N", "count": 3, "mean_charge": -1.05, "in_the_perfect_crystal": -1.59}]}, "+4": {"guest": -0.78, "nearest_neighbours": [{"element": "Ta", "count": 3, "mean_charge": 2.76, "in_the_perfect_crystal": 2.71}, {"element": "N", "count": 2, "mean_charge": -0.9, "in_the_perfect_crystal": -1.56}]}, "+3": {"guest": -0.8, "nearest_neighbours": [{"element": "Ta", "count": 3, "mean_charge": 2.75, "in_the_perfect_crystal": 2.71}, {"element": "N", "count": 2, "mean_charge": -1.61, "in_the_perfect_crystal": -1.61}]}, "+1": {"guest": -0.8, "nearest_neighbours": [{"element": "Ta", "count": 3, "mean_charge": 2.71, "in_the_perfect_crystal": 2.71}, {"element": "N", "count": 1, "mean_charge": -1.66, "in_the_perfect_crystal": -1.66}]}, "−1": {"guest": -0.77, "nearest_neighbours": [{"element": "Ta", "count": 2, "mean_charge": 2.78, "in_the_perfect_crystal": 2.73}, {"element": "N", "count": 5, "mean_charge": -1.54, "in_the_perfect_crystal": -1.58}]}}}, "second_code": {"method": "Our DFT code repeated the stable states in r²SCAN as single points on VASP's structures and spins, with its own PAW files and its own energies of the elements. It then searched each for a lower electronic state, with the spin free and the atoms held. The structures, the band edges, any change in a larger supercell and any hydrogen-like estimate are taken from the first calculation, so those aren't checked.", "levels_above_valence_band": {"(+5/+4)": {"VASP_eV": 0.68, "dft_eV": 0.79, "difference_as_percent_of_the_gap": 4.9}, "(+4/+3)": {"VASP_eV": 0.69, "dft_eV": 0.72, "difference_as_percent_of_the_gap": 1.4}, "(+3/+1)": {"VASP_eV": 0.77, "dft_eV": 0.8, "difference_as_percent_of_the_gap": 1.5}}, "formation_energy_from_the_elements_in_mid_gap": {"VASP_eV": -2.33, "dft_eV": -2.37, "difference_as_percent": -1.8}, "search_by_charge": {"+5": "It found no state more than 0.05 eV lower.", "+4": "It found no state more than 0.05 eV lower.", "+3": "It found no state more than 0.05 eV lower.", "+1": "It found no state more than 0.05 eV lower.", "−1": "It found no state more than 0.05 eV lower."}}, "g0w0": {"method": "Our DFT code ran G₀W₀ from r²SCAN, without spin–orbit coupling, on the host's own cell, with a k-mesh of 4×4×2, and on the defect's closed shells, with the supercell's 80 sites and one k-point. A closed shell's quasiparticle gives the level with the atoms held, and our own code corrects that for the cell's size, taking its charge as a point. VASP's energy of the relaxation that follows is added where an electron leaves, and subtracted where one arrives. A level that takes several electrons at once is the mean of its steps. These levels weren't converged in the cell's size or checked against measurements, and a d or f level can depend strongly on the functional from which G₀W₀ starts.", "host's_gap_eV": 2.08, "levels": {"(+5/+4)": {"r²SCAN's_level_as_percent_of_HSE06's_gap": 30, "G₀W₀'s_level_above_its_valence_band_eV": 0.6, "as_percent_of_its_gap": 29, "steps": [{"from_charge": 5, "to_charge": 4, "G₀W₀'s_level_with_the_atoms_held_eV": 1.39, "r²SCAN's_relaxation_energy_eV": 0.73, "change_in_a_larger_supercell_eV": -0.06}]}}}}, "HSE06": {"method": {"name": "HSE06 supercell at one k-point, with the atoms relaxed from where r²SCAN left them after a search in PBEsol, and from the structures that were supplied afterwards, and corrected for its size, with r²SCAN's changes of energy in a larger supercell of 160 atoms", "program": "Our DFT code, after the semilocal runs in VASP 6.6.1, with our own scripts for the search, the relaxations and the size correction", "known_error": "As it's run here, against 9 measured levels of interstitials (all in Si or Ge), this method was 0.13 eV off on average, or 12% of the gap (28% at worst), where guessing mid-gap is 26% off. Any that it didn't find in the gap (2) count as at its edge. That missed our pass mark, since it lacked over a fifth of the levels. It gave no value for 1 more. The tests of the method as it's run here weren't blind: the calculation, and our rules for which values count, were refined after results on those cases had been seen, though nothing was fitted to them."}, "values": {"host_band_gap_eV": 2.27, "stable_charges": null, "transition_levels": [{"charges": "+5/+3", "above_valence_band_eV": 0.75, "below_conduction_band_eV": 1.52}, {"charges": "+3/+1", "above_valence_band_eV": 0.87, "below_conduction_band_eV": 1.41}, {"charges": "+1/-1", "above_valence_band_eV": null, "below_conduction_band_eV": null}]}}, "DD-RSH-CAM": {"method": {"name": "DD-RSH-CAM supercell at one k-point, with the atoms relaxed from where r²SCAN left them after a search in PBEsol, and from the structures that were supplied afterwards, and corrected for its size, with r²SCAN's changes of energy in a larger supercell of 160 atoms", "program": "Our DFT code, after the semilocal runs in VASP 6.6.1, with our own scripts for the search, the relaxations and the size correction", "known_error": "As it's run here, against 9 measured levels of interstitials (all in Si or Ge), this method was 0.23 eV off on average, or 20% of the gap (54% at worst), and mostly too high, where guessing mid-gap is 26% off. Any that it didn't find in the gap (2) count as at its edge. That missed our pass mark, since it lacked over a fifth of the levels. It gave no value for 1 more. The tests of the method as it's run here weren't blind: the calculation, and our rules for which values count, were refined after results on those cases had been seen, though nothing was fitted to them."}, "values": {"host_band_gap_eV": 2.31, "stable_charges": null, "transition_levels": [{"charges": "+5/+3", "above_valence_band_eV": 0.85, "below_conduction_band_eV": 1.46}, {"charges": "+3/+1", "above_valence_band_eV": 0.97, "below_conduction_band_eV": 1.34}, {"charges": "+1/-1", "above_valence_band_eV": null, "below_conduction_band_eV": null}]}}}, "agreement": "This defect has no settled list of stable charges in HSE06 or DD-RSH-CAM, so the functionals aren't compared on those, or on whether it has donor or acceptor levels. Of the levels that can be compared, (+3/+1) differs most: r²SCAN, HSE06 and DD-RSH-CAM put it 34%, 38% and 42% of the way up their gaps, and differ by 8% of the gap. Levels that aren't settled in HSE06 and DD-RSH-CAM are left out of this comparison, and may differ more. These results aren't independent: they share the structures that were supplied, the hybrids otherwise start from r²SCAN's structures and spins, or from each other's, and try no other charge, and r²SCAN takes HSE06's band edges.", "formation_energy_from_the_elements_in_mid_gap": {"about": "The guest comes from its element at 0 K, and any atom that it replaces returns to its own, so no compound limits their chemical potentials. The Fermi level is in the middle of HSE06's gap, and each method has its own lowest charge there. The elements have r²SCAN's structures and magnetic orders in each method, but for weak moments and moves worth under 0.05 eV, and any change that r²SCAN found in a larger supercell is added in each. Unless it's noted otherwise, the r²SCAN and rev-vdW-DF2 values are VASP's, shifted by our DFT code's difference from it on single points in r²SCAN. The HSE06 value comes from the same code and supercells as its levels, with no dispersion forces. The rev-vdW-DF2 value comes from single points in VASP on r²SCAN's structures and spins, at each charge within 0.5 eV of the lowest in r²SCAN. HSE06's and rev-vdW-DF2's formation energies haven't been checked against measurements.", "r²SCAN": {"program": "VASP, shifted towards our DFT code", "charge": 1, "energy_eV": -2.37}, "HSE06": {"no_value": "It isn't settled in this method."}, "rev-vdW-DF2": {"program": "VASP, shifted towards our DFT code", "charge": 1, "energy_eV": -2.25}, "agreement": {"on_the_sign": "they agree", "spread_eV": 0.12, "spread_as_percent_of_the_mean_size": 5}}, "explaining_quantities": {"about": "These are for the first supercell, and the charges that came out stable, except those whose energy is only an estimate. Each functional relaxes from the last one's structure, and stops once it's predicted to gain under 8 meV more (16 in r²SCAN, after its first step), so distances may be a few hundredths of an Å off its own minimum, or still the last one's. One k-point can split bonds that should be equal, by as much as 6% for a soft centre in a narrow gap, and so a splitting of that size doesn't show a real distortion. A guest's move off its site may be false too. Orbitals are Kohn–Sham ones at the supercell's one k-point, which misses the band edges, and count from that functional's own valence-band top with no correction for the cell's charge, so they aren't transition levels. The nearest atoms needn't all be bonded.", "host_band_edges_on_r²SCAN's_structure_with_the_mean_potentials_aligned": {"r²SCAN": {"valence_band_top_eV": 0.0, "conduction_band_bottom_eV": 1.58}, "HSE06": {"valence_band_top_eV": -0.42, "conduction_band_bottom_eV": 1.85}}, "host_static_permittivity_in_r²SCAN_principal_values": [33.6, 38.1, 57.0], "r²SCAN": {"moments_and_shares": "within VASP's atomic spheres", "by_charge": {"+5": {"nearest_atoms_Å": {"Ta": [2.17, 2.29, 2.32], "N": [2.56, 2.58, 2.61, 2.71]}, "largest_move_of_a_host_atom_Å": 2.13, "the_cell's_moment_μB": 0, "highest_filled_orbital": {"eV": -0.3, "percent_on_the_guest": 0}, "lowest_empty_orbital": {"eV": 1.02, "percent_on_the_guest": 0}}, "+4": {"nearest_atoms_Å": {"Ta": [2.16, 2.3, 2.39], "N": [2.46, 2.62, 2.65]}, "largest_move_of_a_host_atom_Å": 1.75, "the_cell's_moment_μB": 1, "moment_on_the_guest_μB": 0.0, "highest_filled_orbital": {"eV": 0.19, "percent_on_the_guest": 0}, "lowest_empty_orbital": {"eV": 1.3, "percent_on_the_guest": 0}}, "+3": {"nearest_atoms_Å": {"Ta": [2.16, 2.24, 2.32], "N": [2.56, 2.59, 2.63]}, "largest_move_of_a_host_atom_Å": 3.24, "the_cell's_moment_μB": 0, "highest_filled_orbital": {"eV": -0.24, "percent_on_the_guest": 0}, "lowest_empty_orbital": {"eV": 1.27, "percent_on_the_guest": 0}}, "+1": {"nearest_atoms_Å": {"Ta": [2.13, 2.23, 2.32], "N": [2.59, 2.63]}, "largest_move_of_a_host_atom_Å": 2.68, "the_cell's_moment_μB": 0, "highest_filled_orbital": {"eV": -0.23, "percent_on_the_guest": 0}, "lowest_empty_orbital": {"eV": 2.03, "percent_on_the_guest": 0}}, "-1": {"no_atom_moved_in_this_functional": true, "nearest_atoms_Å": {"Ta": [2.14, 2.22], "N": [2.3, 2.55, 2.55, 2.56, 2.57]}, "largest_move_of_a_host_atom_Å": 0.37, "the_cell's_moment_μB": 0, "highest_filled_orbital": {"eV": -0.21, "percent_on_the_guest": 0}, "lowest_empty_orbital": {"eV": 2.07, "percent_on_the_guest": 0}}}}, "HSE06": {"moments_and_shares": "Hirshfeld's and Voronoi's, in our DFT code", "by_charge": {"+5": {"is_settled": false, "nearest_atoms_Å": {"Ta": [2.17, 2.3, 2.32], "N": [2.55, 2.56, 2.61, 2.71]}, "largest_move_of_a_host_atom_Å": 2.18, "the_cell's_moment_μB": 0, "highest_filled_orbital": {"eV": -0.33, "percent_on_the_guest": 0}, "lowest_empty_orbital": {"eV": 2.11, "percent_on_the_guest": 1}}, "+3": {"is_settled": false, "nearest_atoms_Å": {"Ta": [2.16, 2.24, 2.33], "N": [2.55, 2.6, 2.64]}, "largest_move_of_a_host_atom_Å": 3.25, "the_cell's_moment_μB": 0, "highest_filled_orbital": {"eV": -0.26, "percent_on_the_guest": 0}, "lowest_empty_orbital": {"eV": 2.3, "percent_on_the_guest": 0}}, "+1": {"is_settled": false, "nearest_atoms_Å": {"Ta": [2.13, 2.23, 2.32], "N": [2.58, 2.64]}, "largest_move_of_a_host_atom_Å": 2.67, "the_cell's_moment_μB": 0, "highest_filled_orbital": {"eV": -0.27, "percent_on_the_guest": 0}, "lowest_empty_orbital": {"eV": 2.77, "percent_on_the_guest": 0}}, "-1": {"is_settled": false, "nearest_atoms_Å": {"Ta": [2.15, 2.22], "N": [2.3, 2.55, 2.55, 2.56, 2.57]}, "largest_move_of_a_host_atom_Å": 0.36, "the_cell's_moment_μB": 0, "highest_filled_orbital": {"eV": -0.24, "percent_on_the_guest": 0}, "lowest_empty_orbital": {"eV": 2.79, "percent_on_the_guest": 0}}}}, "DD-RSH-CAM": {"moments_and_shares": "Hirshfeld's and Voronoi's, in our DFT code", "by_charge": {"+5": {"is_settled": false, "nearest_atoms_Å": {"Ta": [2.16, 2.3, 2.3], "N": [2.52, 2.54, 2.59]}, "largest_move_of_a_host_atom_Å": 2.19, "the_cell's_moment_μB": 0, "highest_filled_orbital": {"eV": -0.33, "percent_on_the_guest": 0}, "lowest_empty_orbital": {"eV": 2.28, "percent_on_the_guest": 1}}, "+3": {"is_settled": false, "nearest_atoms_Å": {"Ta": [2.15, 2.24, 2.32], "N": [2.54, 2.59, 2.65]}, "largest_move_of_a_host_atom_Å": 3.25, "the_cell's_moment_μB": 0, "highest_filled_orbital": {"eV": -0.25, "percent_on_the_guest": 0}, "lowest_empty_orbital": {"eV": 2.42, "percent_on_the_guest": 0}}, "+1": {"is_settled": false, "nearest_atoms_Å": {"Ta": [2.13, 2.22, 2.32], "N": [2.58, 2.64]}, "largest_move_of_a_host_atom_Å": 2.66, "the_cell's_moment_μB": 0, "highest_filled_orbital": {"eV": -0.27, "percent_on_the_guest": 0}, "lowest_empty_orbital": {"eV": 2.81, "percent_on_the_guest": 0}}, "-1": {"is_settled": false, "nearest_atoms_Å": {"Ta": [2.14, 2.21], "N": [2.29, 2.55, 2.55, 2.56, 2.57]}, "largest_move_of_a_host_atom_Å": 0.36, "the_cell's_moment_μB": 0, "highest_filled_orbital": {"eV": -0.24, "percent_on_the_guest": 0}, "lowest_empty_orbital": {"eV": 2.83, "percent_on_the_guest": 0}}}}}, "structure": {"host": {"relaxed_in": "r²SCAN", "relaxed_by": "our DFT code", "cell": {"a": 3.872, "b": 10.262, "c": 10.298}, "sites": [["Ta", "4c", 0, 0.1966, 0.25], ["Ta", "8f", 0, 0.1334, 0.56], ["N", "4c", 0, 0.763, 0.25], ["N", "8f", 0, 0.047, 0.1187], ["N", "8f", 0, 0.3079, 0.0741]], "starting_structure": "a measured one from the Crystallography Open Database"}, "defect_in_r²SCAN": {"supercell_vectors_Å": [[0.0, -10.262, 0.0], [0.0, 0.0, 10.298], [-9.681, -5.131, 0.0]], "the_16_nearest_atoms_from_the_guest_by_charge_Å": {"+5": [["Ta", 0.43, -2.01, 0.69], ["Ta", 0.42, 1.67, -1.51], ["Ta", 0.43, 1.02, 2.04], ["N", 2.51, -0.25, -0.48], ["N", 0.53, -0.91, 2.35], ["N", 0.47, 2.52, 0.47], ["N", 0.46, 0.09, -2.67], ["N", -1.53, -2.43, 0.46], ["N", -1.5, 1.52, 2.02], ["N", -1.5, 2.3, -1.38], ["N", 0.45, -2.87, -1.35], ["N", -3.44, 0.01, 0.0], ["N", 2.36, -2.5, 0.47], ["N", 2.38, 1.52, 2.04], ["N", 3.62, -0.11, -0.31], ["N", 2.37, 2.37, -1.41]], "+4": [["Ta", 0.73, -1.94, 0.61], ["Ta", 0.74, 1.6, -1.47], ["Ta", 0.69, 1.04, 2.04], ["N", 2.41, -0.11, -0.46], ["N", 0.83, -0.89, 2.32], ["N", 0.75, 2.5, 0.47], ["N", -1.24, -2.43, 0.44], ["N", 0.72, 0.06, -2.69], ["N", -1.25, 1.54, 2.01], ["N", -1.2, 2.28, -1.38], ["N", -3.18, 0.02, -0.01], ["N", 0.72, -2.86, -1.37], ["Ta", -1.19, 3.29, 0.58], ["N", 3.59, -0.08, -0.37], ["N", 2.65, 1.52, 2.06], ["N", 2.64, -2.53, 0.45]], "+3": [["Ta", -0.01, -2.03, 0.74], ["Ta", -0.01, 1.68, -1.47], ["Ta", -0.02, 1.03, 2.08], ["N", 0.0, -0.91, 2.4], ["N", 0.0, 2.54, 0.52], ["N", 0.0, 0.08, -2.63], ["N", -1.97, -2.41, 0.49], ["N", -0.02, -2.86, -1.32], ["N", 1.92, -2.47, 0.49], ["N", 1.93, 1.52, 2.06], ["N", -1.96, 1.51, 2.05], ["N", 3.22, -0.06, -0.19], ["N", -1.94, 2.28, -1.35], ["N", 1.91, 2.39, -1.36], ["Ta", 0.0, -1.81, -3.23], ["Ta", 1.93, 3.26, 0.61]], "+1": [["Ta", 0.0, -1.99, 0.75], ["Ta", -0.02, 1.67, -1.47], ["Ta", -0.01, 1.0, 2.09], ["N", -0.01, 2.53, 0.54], ["N", -0.02, 0.08, -2.63], ["N", 0.74, -0.92, 2.41], ["N", -0.75, -0.92, 2.41], ["N", -0.01, -2.83, -1.29], ["N", 1.98, -2.45, 0.45], ["N", -1.98, -2.44, 0.45], ["N", 1.97, 1.57, 2.03], ["N", -1.99, 1.57, 2.03], ["N", 1.92, 2.27, -1.33], ["N", -1.94, 2.29, -1.34], ["Ta", -0.01, -1.82, -3.24], ["N", 3.85, 0.05, 0.02]], "-1": [["Ta", 1.76, 1.22, -0.02], ["Ta", -1.85, 1.22, -0.02], ["N", -0.04, 2.3, -0.02], ["N", 2.13, -0.28, 1.38], ["N", 2.11, -0.28, -1.41], ["N", -2.15, -0.28, 1.37], ["N", -2.13, -0.28, -1.4], ["N", -0.03, -2.67, 1.79], ["N", -0.03, -2.67, -1.83], ["Ta", 1.94, -2.13, 1.93], ["Ta", 1.94, -2.13, -1.96], ["Ta", -1.99, -2.13, 1.94], ["Ta", -1.99, -2.13, -1.96], ["N", 1.88, 2.37, 1.79], ["N", 1.88, 2.37, -1.82], ["N", -0.02, 1.22, 3.32]]}}}, "notes": {"on all the methods": ["Charges from +5 to −1 were calculated, in a supercell of 80 atoms whose images lie 10.3 Å apart. There, at one mean-value k-point, away from Γ, VASP relaxed 94 defect structures with PBEsol, and then, with r²SCAN, the best at each charge that the defect held. A relaxation stops, often at its first step in the second functional, once it is predicted to gain under 4 meV more in the first or 8 meV in the second (16 after its first step), and that gain is counted. One that runs out of steps may have up to 50 meV left. The size correction (after Kumagai and Oba) uses a static permittivity of 34 to 57 by axis. Of the structures in PBEsol, 40 began from random places, at charges of +5, +4, +3 and −1, and 18 of these came to no usable end. Where PBEsol left other forms near the best there, the lowest few were relaxed in r²SCAN too. Last, three in PBEsol began from the best structure of a nearby charge. That stage, with its finds carried to nearby charges, lowered the first supercell's own state by 1.34 eV at +5, 0.50 eV at +4, 0.98 eV at +3, 1.35 eV at +2 and 1.38 eV at +1. After all that, five more structures were supplied, since other runs of ours suggested a lower state or a further stable charge. At +5, +4, +3, +2 and +1 there were five that we had reached by relaxations, at this charge or others, from a starting structure with the guest in a host atom's place and that atom beside it. Each was relaxed in r²SCAN in the first supercell and, if it was sound there, in the larger one, which decides. That lowered r²SCAN's own state by 0.20 eV at +5, 0.97 eV at +4, 0.19 eV at +3, 0.20 eV at +2 and 0.28 eV at +1. Each form that we had reached so was also tried in PBEsol at any nearby charge where it seemed promising, and only the best were supplied.", "But for what was supplied, only its likeliest places and some random ones were calculated, so a lower one may have been missed.", "A guest that takes a host atom's site, and leaves that atom between the others, can count as this defect too, but the search often misses such forms. The values aren't compared with those of the two as separate defects, which may cost less.", "At a charge of +5, +3 and +1 it has in effect taken one N's site in the first supercell, so the atom without a site is the host's.", "Only the nearest neighbours are listed, so longer bonds may be left out.", "Every value leaves out spin–orbit coupling, which in r²SCAN hardly changes the host's gap.", "The host was relaxed with its symmetry kept. On a coarser k-mesh that both codes took, VASP's gap with the supercell's PAW files differs from our DFT code's in HSE06 by −0.074 eV (−3.2%), and in DD-RSH-CAM by −0.147 eV (−6.4%). The conduction-band bottom is set by our DFT code's gap, so depths below it from VASP's cells would change by as much against VASP's own.", "DD-RSH-CAM's share of exact exchange comes from the electronic permittivity in r²SCAN, and wasn't made self-consistent. Fitted to the screening in the random-phase approximation on r²SCAN's bands, its inverse range is 1.43 Å⁻¹.", "The search can still miss a lower structure. In 91 settled defects of a random sample, twelve further random starting structures at each charge that they held lowered the least energy at some Fermi level by over 0.1 eV in 11, in r²SCAN's first supercell. The median of those falls was 0.4 eV (17% of the gap), and the largest 1.9 eV. Counting unstable charges too, 27 of 424 states fell by over 0.1 eV. This record's values include no such further random structures.", "To scale any error here, 0.1 eV is 4.4% of this crystal's gap in HSE06. The tests and other runs of ours that the methods' notes cite mostly used earlier builds of the programs."], "on r²SCAN": ["Aligned by the mean electrostatic potential, HSE06's valence-band top lies 0.42 eV below r²SCAN's, and its conduction-band bottom 0.26 eV above r²SCAN's, whose gap is 1.58 eV with the supercell's settings. Unless it is said below, a deep level stays put while those edges move, so its depth changes by that edge's shift.", "With r²SCAN, VASP also relaxed the states that are stable or nearly so in a larger supercell, of 160 atoms whose images lie 12.9 Å apart, and corrected them likewise. That changed their energies by +0.27 eV at +5, +0.21 eV at +4, +0.09 eV at +3, +0.02 eV at +2, −0.06 eV at +1 and 0.00 eV at −1. The results include those changes, while the structures are the first cell's. Any other charge takes the change of the nearest one that was repeated. Counting from the valence-band top, the first cell alone gave (+5/+4) at 0.74 eV; (+4/+3) at 0.81 eV; (+3/+1) at 0.84 eV; (+1/−1) unsettled at 1.32 eV. A still larger cell might move (+4/+3) by up to as much again, either way.", "The level (+3/+1) takes more than one electron at once (negative U), and there the charge +2 lies 0.12 eV higher. The level (+1/−1) is where those two charges cross, but the charge 0 may be stable between them, since its electron might trap itself in so polar a crystal, and no distortion that would trap it was calculated. The charge of −1 may not be stable at all, since the state at a charge of 0 may lie lower.", "At a charge of −1, it has 2 Ta at 2.14 to 2.22 Å and 5 N at 2.30 to 2.57 Å. At a charge of +1, it has 3 Ta at 2.13 to 2.32 Å and 1 N at 2.59 Å, and one N atom has moved 2.7 Å away from it, and two N have formed a bond of 1.49 Å. At a charge of +3, it has 3 Ta at 2.16 to 2.32 Å and 2 N at 2.56 to 2.59 Å, and one N atom has moved 3.2 Å away from it, and two N have formed a bond of 1.26 Å. At a charge of +4, with one unpaired electron and 45% of the atoms' spin on one N, it has 3 Ta at 2.16 to 2.39 Å and 2 N at 2.46 to 2.62 Å, and one N atom has moved 1.7 Å away from it, and two N have formed a bond of 1.18 Å. At a charge of +5, it has 3 Ta at 2.17 to 2.32 Å and 3 N at 2.56 to 2.61 Å, and one N atom has moved 2.1 Å away from it, and two N have formed a bond of 1.13 Å.", "By these energies the crystal can't form from N₂ at 1000 K and 1 bar (−1.03 eV for N), so the growth that needs the least of that gas is taken, whether or not it is the best. From its element at 0 K, whatever else that would form, it costs 3.83 eV less.", "At a charge of +5 the correction for the cell's size is 0.9 eV. It takes the charge as a point, and hasn't been tested here at so high a charge, so what rests on that state is less sure than usual.", "These further numbers aren't settled. With a calculated band mass of 0.46 free-electron masses, a hydrogen-like model would bind the electron at a charge of 0 by under 0.01 eV.", "With the Fermi level less than 0.52 eV above the valence-band top its energy is below zero, so it would form until it had pushed the Fermi level back.", "The charge +4 is stable by only 0.01 eV, which is within this method's error, so it may not be stable at all.", "The chemical potentials rest on energies at 0 K in r²SCAN, by our DFT code, of the elements, the host and any competing phases, each relaxed within its symmetry and searched for lower magnetic states in small cells. Those phases were picked from lists of known and predicted crystals by earlier calculations and learned potentials' estimates, so one may have been missed. Unmeasured cells that seem to be only the host with a little of the guest weren't counted.", "The potentials depend on a compound that is made of molecules, and is counted as a solid at 0 K. If it's a gas in a real growth, the defect's cost could differ by an eV or more."], "on HSE06": ["Our DFT code then relaxed the perfect cell and eleven of the defect's structures in HSE06, on the same lattice. The perfect cell's atoms moved by up to 0.01 Å, which gained 0.03 eV, and the defect's structures were given the same moves beforehand. The valence-band top and the gap of 2.27 eV are HSE06's by our DFT code for the crystal's own cell, whose atoms were relaxed likewise, but on a k-mesh and with its symmetry kept. That hardly changed the gap.", "At each structure's end our DFT code searched for a lower electronic state, with the net spin free. The atoms were held in that search, so it can miss a state that is lower only once they have moved. For the states that count it found none more than 0.03 eV lower.", "Last, this hybrid relaxed the defect straight from each supplied structure. At +5, +4, +3, +2 and +1 that gave the state that counts, whose gain on relaxing is from there.", "With r²SCAN, VASP also relaxed the states that are stable or nearly so in a larger supercell, of 160 atoms whose images lie 12.9 Å apart, and corrected them likewise. That changed their energies by +0.27 eV at +5, +0.21 eV at +4, +0.09 eV at +3, +0.02 eV at +2, −0.06 eV at +1 and 0.00 eV at −1. HSE06 wasn't run in that cell, and its energies at those charges are given the same changes. A still larger cell might move a level by up to as much again, either way. Any other charge takes the change of the nearest one that was repeated.", "As the Fermi level rises through the gap, the defect's charge seems to go from +5 to +3, then +1, then −1. (+5/+3) lies 0.75 eV above the valence-band top and 1.52 eV below the conduction-band bottom. It takes more than one electron at once, but there the charge +4 lies 0.06 eV higher, so near that a negative U isn't shown. (+3/+1) lies 0.87 eV above the valence-band top and 1.41 eV below the conduction-band bottom. It takes more than one electron at once (negative U), and there the charge +2 lies 0.18 eV higher. (+1/−1) isn't settled: at a charge of 0, its electron might trap itself in so polar a crystal, and no distortion that would trap it was calculated. Whatever that state's energy, the charges +1 and −1 cross 1.54 eV above the valence-band top and 0.74 eV below the conduction-band bottom, so the donor level is at least that deep. The charge of −1 may not be stable at all, since the state at a charge of 0 may lie lower.", "Counting from the valence-band top, the study from r²SCAN's energies, in the same gap, has (+5/+4) at 0.68 eV; (+4/+3) at 0.69 eV; (+3/+1) at 0.77 eV; (+1/−1) unsettled at 1.35 eV.", "At a charge of −1, it has 2 Ta at 2.15 to 2.22 Å and 5 N at 2.30 to 2.57 Å. At a charge of +1, it has 3 Ta at 2.13 to 2.32 Å and 1 N at 2.58 Å, and one N atom has moved 2.7 Å away from it, and two N have formed a bond of 1.48 Å. At a charge of +3, it has 3 Ta at 2.16 to 2.33 Å and 2 N at 2.55 to 2.60 Å, and one N atom has moved 3.2 Å away from it, and two N have formed a bond of 1.25 Å. At a charge of +5, it has 3 Ta at 2.17 to 2.32 Å and 3 N at 2.55 to 2.61 Å, and one N atom has moved 2.2 Å away from it, and two N have formed a bond of 1.10 Å.", "The defect's own relaxation in HSE06 gained 0.11 eV at +5, 0.06 eV at +4, 0.04 eV at +3, 0.01 eV at +2, 0.01 eV at +1 and 0.01 eV at −1.", "At a charge of +5 the correction for the cell's size is 0.7 eV. It takes the charge as a point, and hasn't been tested here at so high a charge, so what rests on that state is less sure than usual."], "on DD-RSH-CAM": ["Our DFT code then relaxed the perfect cell and eleven of the defect's structures in DD-RSH-CAM, on the same lattice. The perfect cell's atoms moved by up to 0.01 Å, which gained 0.04 eV, and the defect's structures were given the same moves beforehand. The valence-band top and the gap of 2.31 eV are DD-RSH-CAM's by our DFT code for the crystal's own cell, whose atoms were relaxed likewise, but on a k-mesh and with its symmetry kept. That widened the gap by 0.01 eV. DD-RSH-CAM's share of exact exchange falls from 100% at short range to 11% at long range, which is the inverse of the crystal's electronic permittivity, and is half way between at 0.3 Å. Where a band edge is made of d levels whose shell isn't full, DD-RSH-CAM's gap can be far too wide: by 1 to 3 eV in the monoxides from MnO to NiO (Liu et al., 2020, J. Phys.: Condens. Matter 32, 015502). In our tests it is 0.7 eV too wide in TiO₂, whose shell is empty, and in LiCoO₂, whose cobalt has no moment, it is 6.5 eV where HSE06 gives 4.2.", "At each structure's end our DFT code searched for a lower electronic state, with the net spin free. The atoms were held in that search, so it can miss a state that is lower only once they have moved. For the states that count it found none more than 0.03 eV lower.", "Last, this hybrid relaxed the defect straight from each supplied structure. At +5, +4, +3, +2 and +1 that gave the state that counts, whose gain on relaxing is from there.", "With r²SCAN, VASP also relaxed the states that are stable or nearly so in a larger supercell, of 160 atoms whose images lie 12.9 Å apart, and corrected them likewise. That changed their energies by +0.27 eV at +5, +0.21 eV at +4, +0.09 eV at +3, +0.02 eV at +2, −0.06 eV at +1 and 0.00 eV at −1. DD-RSH-CAM wasn't run in that cell, and its energies at those charges are given the same changes. A still larger cell might move a level by up to as much again, either way. Any other charge takes the change of the nearest one that was repeated.", "As the Fermi level rises through the gap, the defect's charge seems to go from +5 to +3, then +1, then −1. (+5/+3) lies 0.85 eV above the valence-band top and 1.46 eV below the conduction-band bottom. It takes more than one electron at once, but there the charge +4 lies 0.09 eV higher, so near that a negative U isn't shown. (+3/+1) lies 0.97 eV above the valence-band top and 1.34 eV below the conduction-band bottom. It takes more than one electron at once (negative U), and there the charge +2 lies 0.19 eV higher. (+1/−1) isn't settled: at a charge of 0, its electron might trap itself in so polar a crystal, and no distortion that would trap it was calculated. Whatever that state's energy, the charges +1 and −1 cross 1.63 eV above the valence-band top and 0.68 eV below the conduction-band bottom, so the donor level is at least that deep. The charge of −1 may not be stable at all, since the state at a charge of 0 may lie lower.", "Counting from the valence-band top, the study from r²SCAN's energies, in HSE06's gap of 2.3 eV, has (+5/+4) at 0.68 eV; (+4/+3) at 0.69 eV; (+3/+1) at 0.77 eV; (+1/−1) unsettled at 1.35 eV. That puts (+5/+4) 1.59 eV, (+4/+3) 1.58 eV and (+3/+1) 1.50 eV below HSE06's conduction-band bottom.", "At a charge of −1, it has 2 Ta at 2.14 to 2.21 Å and 5 N at 2.29 to 2.57 Å. At a charge of +1, it has 3 Ta at 2.13 to 2.32 Å and 1 N at 2.58 Å, and one N atom has moved 2.7 Å away from it, and two N have formed a bond of 1.48 Å. At a charge of +3, it has 3 Ta at 2.15 to 2.32 Å and 2 N at 2.54 to 2.59 Å, and one N atom has moved 3.3 Å away from it, and two N have formed a bond of 1.24 Å. At a charge of +5, it has 3 Ta at 2.16 to 2.30 Å and 3 N at 2.52 to 2.59 Å, and one N atom has moved 2.2 Å away from it, and two N have formed a bond of 1.09 Å.", "The defect's own relaxation in DD-RSH-CAM gained 0.14 eV at +5, 0.08 eV at +4, 0.05 eV at +3, 0.02 eV at +2, 0.01 eV at +1 and 0.01 eV at −1.", "At a charge of +5 the correction for the cell's size is 0.7 eV. It takes the charge as a point, and hasn't been tested here at so high a charge, so what rests on that state is less sure than usual."]}, "run_times": ["HSE06 single point, with a search for lower states, in our DFT code (80 atoms): 697 s on 8 vCPUs (AMD EPYC).", "HSE06 relaxation, with a search for lower states, in our DFT code, 7 runs (80 to 81 atoms): 833 to 3,266 s each on 8 vCPUs (AMD EPYC, Intel Xeon).", "HSE06 band edges of the host in our DFT code, 2 runs (16 atoms): 31 to 105 s each on 16 vCPUs (AMD EPYC, Intel Xeon).", "HSE06 relaxation of the host's own cell in our DFT code (16 atoms): 104 s on 8 vCPUs (AMD EPYC).", "DD-RSH-CAM single point, with a search for lower states, in our DFT code (80 atoms): 940 s on 8 vCPUs (AMD EPYC).", "DD-RSH-CAM relaxation, with a search for lower states, in our DFT code, 7 runs (80 to 81 atoms): 724 to 2,524 s each on 8 vCPUs (AMD EPYC, Intel Xeon).", "DD-RSH-CAM band edges of the host in our DFT code, 2 runs (16 atoms): 102 to 138 s each on 16 vCPUs (Intel Xeon).", "DD-RSH-CAM relaxation of the host's own cell in our DFT code (16 atoms): 138 s on 8 vCPUs (AMD EPYC).", "HSE06 relaxation, with a search for lower states, in our DFT code, 5 runs (81 atoms): 22 to 46 s each on one H100.", "DD-RSH-CAM relaxation, with a search for lower states, in our DFT code, 5 runs (81 atoms): 33 to 49 s each on one H100.", "HSE06 single point of a reference in our DFT code (2 atoms): 5 s on 8 vCPUs (AMD EPYC).", "r²SCAN single point, with a search for lower states, in our DFT code, 6 runs (80 to 81 atoms): 75 to 321 s each on 8 vCPUs (AMD EPYC, AMD EPYC 9755, Intel Xeon).", "r²SCAN single point of a reference in our DFT code (2 atoms): 5 s on 8 vCPUs (AMD EPYC).", "G₀W₀ of the host in our DFT code (16 atoms): 41 s on 16 vCPUs (Intel Xeon).", "G₀W₀ of a doped supercell in our DFT code (81 atoms): 200 s on 16 vCPUs (AMD EPYC 9755)."]}